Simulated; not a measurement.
{"film": "amorphous In–Sn–Zn oxide (In:Sn:Zn = 3:1:2)", "defect": "an oxygen vacancy", "series": "Oxygen vacancies in amorphous In–Sn–Zn oxide (In:Sn:Zn = 3:1:2), from site to site", "method": "Plane-wave PAW DFT in our DFT code, at the one k-point (¼, ¼, ¼) and at the film's own fixed lattice. r²SCAN found the structures, with the middle of a smooth cutoff at 330 eV in the searches and then at 540 eV. HSE06, DD-PBE0 and HISS are single points at those structures, at 510 eV. DD-PBE0 has 1/ε∞ = 0.251 of exact exchange, by the film's calculated ε∞, and HISS is a double range-separated hybrid. An even number of electrons was relaxed without spin, and then tested for a lower magnetic state in r²SCAN, but in the hybrids only at saddles with a narrow gap. \"HSE06, relaxed\" is no single point, but has each structure converged again in HSE06. At each charge DFT relaxed starting structures about the site, and for a full shell that stayed there a learned potential proposed more. The lowest form at the site was taken, which needn't be the lowest in the cell. Where hops were searched, it then settled, step by step, into any lower minimum that it reaches with its electrons kept, either over less than 0.2 eV or, if that minimum is no hop away, by a way no higher than its lowest hop. Values are for the settled form unless they say otherwise. A vacancy lies at that O site of the perfect film which is left over when all O are matched to those by the least movement, so it can move while trapped electrons stay on some of the same metals. An ionised one often settles at another site, and its main level then includes that move. Annealing, which wasn't done, would let an ionised one find lower sites and the glass close up further about it, and so raise its levels. Where no other start held two electrons, some moved metals or an O by 1 to 3 Å to make room for them, and how fast such a form arises is unknown. A formation energy has the Fermi level at the conduction edge, counts O from ½O₂ and H from ½H₂ at rest, and has Kumagai and Oba's correction for a charge's images. A level (q/q′) is the Fermi level at which those charges tie. Levels are counted from the same method's conduction edge in the perfect cell, with its atoms at rest, so a negative one is in the gap and a positive one in the band. That edge is at Γ, from a 2×2×2 mesh. Electrons that spread over more than a quarter of the atoms are the band's, and give no value. Atoms' shares and charges, lengths and harmonic wavenumbers are r²SCAN's. A free energy adds the ideal gas and three modes for each atom that comes or goes, and no other change in the film's vibrations or edges. To see whether the glass itself had relaxed, each full shell's form was undone, with any missing O put back in the best of up to 25 holes. A form one hop away wasn't, and may include such a gain. It's the end of one of the lowest few hops, and others may end lower. A metal counts as bonded to O and to H within 2.65 and 2.45 Å for In, 2.6 and 2.35 Å for Sn and 2.5 and 2.25 Å for Zn. A bond to O is broken or made if it passes that by 0.15 Å on both sides. Coordinates are in Å from the O, the vacant site, the H or the middle of two H.", "film's_making": "The film is modelled by 6 cubic and periodic cells of 145 atoms, with no surface and no hydrogen of their own. They're fully oxidised (In at +3, Sn at +4, Zn at +2), so no cation dopes them, and they have no carriers. A learned potential cooled each from a melt, at 30 K/ps from 1,900 to 700 K, at no pressure. Its cations began mixed at random, and cells so small can't show whether they would separate. r²SCAN relaxed the cells to zero pressure, though a cube keeps a shear stress, mostly of 1 to 2 GPa, and aged them: it put a vacancy (neutral, and +2) or a proton at each O, or a hydride beside each metal atom, relaxed, undid that and relaxed again, and kept forms that were over 0.04 eV lower with no O–O or metal–metal bond. A wider search can still find lower ones. A sputtered or ALD film isn't made so, and its structure may differ.", "known_errors": "A random sample of defects was repeated, across some tens of amorphous oxides of In or Sn with various other cations. At the same structures, 34 r²SCAN levels differed in VASP by 0.03 eV, and 70 formation energies by 0.05 (root mean squares; 2 and 4% of the gap). From each method's conduction edge, 136 levels lay on average 0.53 eV higher in r²SCAN than in the RPA with G₀W₀'s edge, and 0.38 higher in HSE06 (20 and 14% of G₀W₀'s gap). DD-PBE0's and HISS's differed from the RPA's by 2 and 4% of it (root mean squares), though their gaps are 19 and 23% wider. None of those was a one-electron level, or that of a hydroxyl's own search. The following tests are of the same methods in amorphous In–Ga–Zn oxides, and not in this film. At 34 sites r²SCAN's search was repeated with twice the effort and another seed. Of their 60 forms, 49 kept their energy within 0.05 eV. Seven came out lower, by up to 0.4 eV (about 30% of r²SCAN's gap), and four higher, by up to 0.75. Forms in five compositions were relaxed again in cells eight times as large, in r²SCAN at the lower cutoff and with no new search. Some bare vacancies then gave their electrons to the band, and fell by 0.4 to 1.5 eV (30% of r²SCAN's gap or more), so the small cell can hold forms that a film wouldn't. They were all three neutral ones whose filled level lay within 0.3 eV of the conduction edge, three of 13 from there to 0.7, and seven of nine at +1 within 0.6, but none of 13 deeper forms. With electrons kept at the defect, 39 levels moved by 0.05 eV (root mean square; 4% of that gap), and 81 formation energies by 0.06, but 20 others, in which more than five atoms move over 0.5 Å, by 0.18 (15%). Where the ionised vacancy barely stays at its site, how far it settles depends on the search. ", "lab_check": "Nothing that this method gives for defects in this film has been checked against measurements. Against six measured amorphous oxides with Sn or Mg, HSE06's gaps were on average 31% too narrow, and HISS's and DD-PBE0's 12 and 15% off (root mean squares). What follows is of the same method in oxides of In, Ga and Zn alone. We found no measured thermodynamic level or formation energy of this defect in an amorphous film, so those and their trends with composition are unchecked. In crystalline ZnO, each method makes the vacancy deep, with no stable +1 charge, as is observed. Its filled level's depth there was 32% (1.0 eV) less than its absorption peak's energy in HSE06, which misses our bar of 0.8 eV, and 9 to 11% less in DD-PBE0 and HISS. With no bar set, 53 neutral vacancies' filled levels in amorphous InGaZnO₄ were compared with the mean optical depths of states in two sorts of transistor, which were put down to vacancies only by comparison with DFT. On average HSE06's were 17 and 31% too shallow, DD-PBE0's 36 and 13% too deep, and HISS's within 15%. HSE06's gap of amorphous InGaZnO₄ is 21% under measured ones, and DD-PBE0's and HISS's are 8 to 9% over.", "cell": {"atoms": "In30 Sn10 Zn20 O85", "side_Å": 12.29, "film's_density_g/cm³": 6.55}, "site": "cell 2, site 144 (In2SnZn), an O that was chosen at random, apart from its cell's others", "that_O_in_the_perfect_film": {"its_metals_(and_how_many_O_each_has)": "Zn at 1.98 Å (4 O), Sn at 2.12 Å (6 O), In at 2.16 Å (6 O), In at 2.39 Å (6 O)", "Bader_charge_e": -1.29, "electron's_potential_energy_over_the_mean_at_O_eV": -0.11, "atoms_within_3.5_Å_xyz": "O 0.00 0.00 0.00; Zn -0.59 -1.85 0.41; Sn 1.50 0.86 1.23; In -1.91 1.01 0.11; In 0.26 -0.06 -2.38; O -1.55 0.96 -2.16; O -2.51 -1.25 0.45; O 1.79 -1.40 -1.77; O 2.32 -1.11 1.32; O 1.00 2.67 0.60; O 2.78 1.00 -0.46; O 0.55 0.43 2.99; O -1.97 1.61 2.07; O -1.14 -2.89 -1.14; O 0.88 2.05 -2.57"}, "cell's_gap_eV": {"r²SCAN": 1.05, "HSE06": 2.12, "DD-PBE0": 2.82, "HISS": 3.04, "HSE06, relaxed": 2.2}, "calculated_static_permittivity_in_the_correction": 14.7, "charges": [{"charge": "+2", "starting_structures": "29, of which 2 went to another place or bonding", "film's_change": {"furthest_move": "O by 1.13 Å", "move_over_0.5_Å": "8 O, 2 In, 1 Sn and 1 Zn", "bonds_broken": "4 In–O and 3 Zn–O", "bonds_made": "2 In–O, 1 Sn–O and 3 Zn–O"}, "atoms_within_3.5_Å_xyz": "O 1.05 -1.23 -1.08; Zn -0.48 -2.02 0.26; In -2.08 1.06 0.13; O -2.26 -1.16 0.39; O -1.59 0.88 -1.94; In 0.04 -0.17 -2.67; O 0.91 2.57 0.61; O 2.37 -0.65 1.65; O 0.53 0.68 3.00; Sn 2.01 1.52 1.85; Sn 3.04 -0.79 -0.44; O 2.94 1.17 -0.24; O 0.85 1.90 -2.40; O -2.30 1.49 2.10; O 0.16 -3.03 1.70", "formation_energy_eV": {"r²SCAN": 2.42, "HSE06": 2.63, "DD-PBE0": 3.26, "HISS": 3.77, "HSE06, relaxed": 2.71}, "of_which_the_images'_correction_in_r²SCAN_eV": 0.42, "a_lower_form_one_hop_away": {"hop": "the vacancy moves", "barrier_in_r²SCAN_eV": 0.58, "formation_energy_eV": {"r²SCAN": 2.14, "HSE06": 2.26, "DD-PBE0": 2.9, "HISS": 3.46, "HSE06, relaxed": 2.32}}}, {"charge": "+1", "starting_structures": "6, of which 6 gave electrons to the conduction band", "no_form": "r²SCAN found none here, and the hybrids weren't tried."}, {"charge": "0", "starting_structures": "82, of which 59 gave electrons to the conduction band and 7 went to another place or bonding", "trapped_electrons": {"of_the_highest_filled_level": "Sn with 4 O has 16% (and gains 0.97 e), Zn with 3 O has 6% (and gains 0.13 e)", "closest_of_those_metals": "Sn–Zn at 3.01 Å, against 3.52 in the perfect film"}, "film's_change": {"furthest_move": "O by 0.82 Å", "move_over_0.5_Å": "3 O and 1 Sn", "bonds_broken": "1 In–O and 1 Sn–O", "bonds_made": "2 Zn–O"}, "atoms_within_3.5_Å_xyz": "Sn 0.91 0.68 0.90; Zn -0.59 -1.88 0.38; In -2.04 1.01 0.15; O 1.40 -1.31 -1.42; In 0.14 -0.15 -2.69; O -1.54 0.87 -2.05; O -2.47 -1.20 0.42; O 2.27 -0.95 1.43; O 2.65 0.97 -0.41; O 1.08 2.66 0.68; O 0.67 0.58 2.96; O -1.96 1.57 2.12; O -1.17 -2.84 -1.18; O 0.87 1.97 -2.57; Sn 3.24 -0.93 -0.56; O 0.15 -3.07 1.65", "trapped_electrons'_Kohn–Sham_level_eV": {"r²SCAN": -0.74, "HSE06": -1.4, "DD-PBE0": -2.07, "HISS": -2.03, "HSE06, relaxed": -1.47}, "formation_energy_eV": {"r²SCAN": 4.31, "HSE06": 4.0, "DD-PBE0": 4.02, "HISS": 4.39, "HSE06, relaxed": 4.0}}], "level_(+2/0)_from_the_conduction_edge_eV": {"r²SCAN": 0.94, "HSE06": 0.69, "DD-PBE0": 0.38, "HISS": 0.31, "HSE06, relaxed": 0.64}, "that_level_with_the_lower_forms_one_hop_away_eV": {"r²SCAN": 1.09, "HSE06": 0.87, "DD-PBE0": 0.56, "HISS": 0.46, "HSE06, relaxed": 0.84}, "stable_charge_at_the_conduction_edge,_before_any_hop": {"r²SCAN": "+2", "HSE06": "+2", "DD-PBE0": "+2", "HISS": "+2", "HSE06, relaxed": "+2"}, "those_methods_agree_on_it": true, "notes": ["At charge 0, the first starts gave no form, so further ones moved metals or an O by 1 to 3 Å, and how fast this one arises is unknown.", "At charge 0, a start in which the vacancy went to another site lay 1.2 eV lower in the search."], "note_on_the_runs": "A run of rough relaxations has up to four, with the time of all and the steps of the longest.", "run_times": ["rough r²SCAN relaxations of a search, in our DFT code, 52 runs (144 to 145 atoms): 67 to 2,684 s each on 4 vCPUs (AMD EPYC, Intel Xeon).", "relaxations with a learned potential, and not DFT, 2 runs (144 atoms): 6 to 8 s each on one shared H100.", "r²SCAN relaxation and single point, in our DFT code, 5 runs (144 to 145 atoms): 133 to 230 s each on 8 vCPUs (AMD EPYC, Intel Xeon).", "single points in HSE06, DD-PBE0, HISS, with the search for lower states, in our DFT code, 3 runs (144 to 145 atoms): 37 to 43 s each on one H100.", "HSE06 relaxation and single point, in our DFT code, 3 runs (144 to 145 atoms): 26 to 32 s each on one H100.", "the molecule O₂ in each method, in our DFT code (2 atoms): 559 s on 8 vCPUs (Intel Xeon).", "r²SCAN force constants by finite differences, in our DFT code (145 atoms): 392 s on 8 vCPUs (Intel Xeon).", "single points in r²SCAN, HSE06, DD-PBE0, HISS, with the search for lower states, in our DFT code (145 atoms): 120 s on one H100.", "single points in HSE06, with the search for lower states, in our DFT code (145 atoms): 35 s on one H100."]}